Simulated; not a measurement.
{"formula": "SrLaON", "space_group": "P4/mmm", "property": "dielectric response", "method": {"name": "r²SCAN perturbation theory, at 0 K", "program": "dft", "known_error": "In our tests against measurements, in r²SCAN, electronic permittivities of main-group and closed-shell compounds were typically 4% too high (65 crystals)."}, "notes": ["In our tests on crystals that have gaps under 1.5 eV and no Pb or Bi, the electronic permittivity was up to 40% off.", "The indices and the reflectance, at normal incidence, hold well below the gap and above the vibrations, and the polarisability is by Clausius and Mossotti's relation. A single permittivity is a mean over directions, and the single index and the reflectance follow from the mean electronic permittivity. The principal indices are listed lowest first, and the birefringence is their spread.", "Tensors have x along a and y in the plane of a and b, and a Born tensor is that of the atom at its site's listed position, with a row for each direction of the field.", "The listed frequencies are harmonic, at Γ and transverse, with each degenerate set given once, and a negative one is imaginary. Stability away from Γ wasn't calculated."], "caution": "Some of these results are doubtful; see the notes after them.", "values": {"static_permittivity": null, "electronic_permittivity": 6.41, "ionic_permittivity": null, "refractive_index": 2.53, "principal_refractive_indices": [2.351, 2.616, 2.616], "birefringence": 0.265, "reflectance_below_the_gap": 0.188, "electronic_polarisability_Å3_per_formula_unit": 11.0, "static_permittivity_tensor": null, "electronic_permittivity_tensor": [[6.84, 0, 0], [0, 6.84, 0], [0, 0, 5.53]], "born_charges_e": [{"site": "Sr", "mean": 2.55, "tensor": [[2.47, 0, 0], [0, 2.47, 0], [0, 0, 2.71]]}, {"site": "La", "mean": 4.55, "tensor": [[4.9, 0, 0], [0, 4.9, 0], [0, 0, 3.85]]}, {"site": "O", "mean": -2.66, "tensor": [[-2.3, 0, 0], [0, -2.3, 0], [0, 0, -3.38]]}, {"site": "N", "mean": -4.44, "tensor": [[-5.06, 0, 0], [0, -5.06, 0], [0, 0, -3.18]]}], "infrared_active_frequencies_cm-1": [-146, -42, 123, 195, 233, 292], "permittivity_that_each_adds": null, "other_optical_frequencies_cm-1": [], "highest_polar_longitudinal_frequency_cm-1": 479}, "structure": {"cell": {"a": 3.692, "c": 5.273}, "sites": [["Sr", "1a", 0, 0, 0], ["La", "1d", 0.5, 0.5, 0.5], ["O", "1c", 0.5, 0.5, 0], ["N", "1b", 0, 0, 0.5]], "relaxed_in": "r²SCAN", "starting_structure": "a calculated one from the Open Quantum Materials Database"}, "ground_state": {"method": "r²SCAN", "program": "dft", "energy_above_hull_meV_per_atom": 41, "magnetic_order": "none"}, "notes_on_the_results": {"notes": ["The least direct gap is only 0.71 eV in r²SCAN, whose gaps are usually too narrow, so the electronic permittivity and the figures that grow with it may be too large. In our tests r²SCAN's ε∞ was 7% above measurement in GaAs, but 29% in Cu₂O, whose band edge has d states.", "The static permittivity is too unsure to count as a result. A vibration at Γ is imaginary, at 146i cm⁻¹, so in r²SCAN the crystal would distort, unless zero-point motion or heat holds it. The ions' response holds only at a minimum. Moving the atoms along the vibration at 146i cm⁻¹ would lower the space group to Amm2 or Pmm2, or further, depending on how its components are combined. From the electrons and the real vibrations alone, the static permittivity would be 11.9 in the plane of a and b and 11.4 along c, with a mean of 11.7. That leaves out a polar vibration that came out imaginary or at zero, so a real crystal's value may be far higher for a field along that vibration's dipole.", "The lowest optical vibration's kinetic energy is 87% N and 12% La, and the highest one's 58% N and 33% O.", "The structure's symmetry forbids piezoelectricity.", "The remaining notes are on the crystal's structure and ground state.", "At its size, the gap in r²SCAN is typically 20 to 40% too narrow, by our tests, and can be under half the real one."]}, "run_times": {"this_property": ["r²SCAN DFPT Γ-point phonons, permittivity and Born charges with their ground state (4 atoms, 490 k-points, 1,183-point k-mesh for the density and further k-points of its own for the field's response): 25 s on 16 vCPUs (Intel Xeon)."]}}